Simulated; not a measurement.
{"formula": "RbAuI2", "space_group": "R-3m", "property": "refractive index and optical absorption", "method": {"name": "r²SCAN with spin–orbit coupling, by independent particles, with the shift that would give HSE06's gap without the coupling, and without excitons, local fields or phonons", "program": "dft", "known_error": "In our tests it missed 15 measured gaps of compounds of Tl, Pb or Bi by 0.4 eV on average, mostly too low, and eight refractive indices were 4% too high."}, "notes": ["Each transition is smeared by 0.1 eV, which limits how well an onset is placed.", "The onsets rest on HSE06's gap, which is too narrow in such halides, and leave out excitons, which lower a real edge and so take back part of that error. In our tests on five, that gap lay from 1.5 eV under the measured edge of absorption to 0.3 above it.", "The remaining notes are on the crystal's structure and ground state.", "In our tests on compounds of Rh, Ir, Pd, Pt or Au with oxygen or a halogen, the gap in r²SCAN+rVV10 was typically 30 to 50% narrower than HSE06's, which may itself be too wide.", "With spin–orbit coupling a gap in r²SCAN+rVV10 is usually too narrow, so it needn't be nearer the real one than the gap without."], "structure": {"cell": {"a": 5.75, "c": 24.418}, "sites": [["Rb", "3a", 0, 0, 0], ["Au", "3b", 0, 0, 0.5], ["I", "6c", 0, 0, 0.3955]], "relaxed_in": "r²SCAN+rVV10", "starting_structure": "a calculated one from the Alexandria database"}, "values": {"refractive_index_at_long_wavelengths": 1.68, "electronic_permittivity": 2.84, "refractive_index_at_589_nm": 1.73, "refractive_index_at_589_nm_by_polarisation": {"across c": 1.61, "along c": 1.93}, "birefringence_at_long_wavelengths": 0.278, "birefringence_at_589_nm": 0.316, "abbe_number": 23, "onset_of_direct_absorption_at_1_per_μm_eV": 4.37, "onset_above_band_gap_eV": 0.59, "onset_of_direct_absorption_at_10_per_μm_eV": 4.73, "direct_absorption_at_589_nm_per_μm": 0, "efficiency_of_an_ideal_solar_cell_0.5_μm_thick_by_direct_absorption_percent": 0.0}, "ground_state": {"method": "r²SCAN+rVV10", "program": "dft", "energy_above_hull_meV_per_atom": 169, "magnetic_order": "none"}, "notes_on_the_results": {"notes": ["Every transition is moved up by 0.71 eV, which without the coupling would make the least direct gap 4.65 eV, as in HSE06. The coupling narrows r²SCAN's least direct gap by 0.37 eV, to 3.57 eV, which the shift makes 4.28 eV. It narrows r²SCAN's band gap by 0.38 eV, and the same change turns the 4.16 eV in HSE06 into 3.78 eV.", "The polarisations' onsets lie close together: their spread, from where one reaches 1 per μm to where all do, is 0.08 eV.", "Up to 11 eV, the mean ε₂, smoothed by 0.1 eV, has peaks of 0.84 at 4.8 eV, 5.0 at 6.3 eV and 6.4 at 7.1 eV.", "Without the coupling, by the same functional and shift, absorption would reach 1 per μm at 4.67 eV, which is 0.51 eV above its band gap of 4.16 eV; the index at 589 nm would be 1.72; the Abbe number would be 23.3; a film's efficiency would be 0.0%.", "The remaining notes are on the crystal's structure and ground state.", "Another structure of this formula, one from our own calculations in space group I4/mcm, lies 127 meV per atom below the crystal."]}, "run_times": {"this_property": ["r²SCAN single point, 2 runs (4 atoms): 6 s (49 k-points) and 11 s (196 k-points) on 4 vCPUs (Intel Xeon).", "r²SCAN single point with band energies, 3 runs (4 atoms, 49 k-points): from 6 s (bands at 7 k-points) to 9 s (bands at 39 k-points) on 4 vCPUs (Intel Xeon), summing to 22 s.", "HSE06 single point with band energies (4 atoms, 25 k-points, bands at 4 k-points): 14 s on 16 vCPUs (Intel Xeon).", "r²SCAN+SOC single point with band energies (4 atoms, 49 k-points, with a search for the band edges over many further k-points): 9 s on 16 vCPUs (Intel Xeon).", "r²SCAN+SOC single point with independent-particle optics (4 atoms, 108 k-points, 6,912-point k-mesh for the optics, 138 bands): 5.8 min on 16 vCPUs (Intel Xeon).", "r²SCAN single point with independent-particle optics (4 atoms, 108 k-points, 6,912-point k-mesh for the optics, 69 bands): 42 s on 16 vCPUs (Intel Xeon).", "r²SCAN single point with independent-particle optics (4 atoms, 108 k-points, 69 bands, k·p interpolation between the k-points): 38 s on 4 vCPUs (Intel Xeon).", "Together these used 1.9 vCPU-hours."]}}